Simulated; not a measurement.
{"material": "amorphous Si₅₄K₃₀Na₁₆ oxide", "nominal_atomic_percent": {"K": 12.99, "Na": 6.93, "O": 56.71, "Si": 23.38}, "how_its_cells_were_made": "The learned potential PET-MAD-S 1.6 cooled 6 melts of about 100 atoms (starting temperature 3300 to 4000 K) at 72 to 89 K/ps, with its pressure corrected to DFT's, to 45% of their starting temperature, and then to 300 K in a few ps. VASP, in r²SCAN+rVV10 without spin, then relaxed each glass's atoms and volume at 0 K. Springs kept the hot anions from pairing. So fast a quench leaves more disorder than a real glass has, and the composition may really crystallise or unmix.", "cell": "Number 6 of 6. One cell's values scatter about the glass's.", "atoms_in_the_cell": {"K": 13, "Na": 7, "O": 58, "Si": 24}, "structure": {"method": "A learned potential's quench, last relaxed in r²SCAN+rVV10 by our DFT code.", "cubic_cell_side_angstrom": 11.623, "positions_angstrom": {"K": [[8.84, 3.52, 5.46], [0.61, 5.88, 7.49], [10.49, 4.32, 10.19], [8.81, 2.1, 1.57], [5.78, 1.56, 0.36], [9.28, 8.76, 3.88], [0.67, 0.59, 3.77], [5.37, 2.69, 4.28], [6.06, 1.43, 7.61], [2.99, 3.14, 9.01], [2.73, 2.11, 1.33], [0.04, 0.6, 10.86], [4.55, 9.28, 6.91]], "Na": [[0.37, 7.89, 1.39], [1.76, 7.79, 4.23], [6.5, 6.95, 5.64], [1.74, 8.28, 10.26], [5.23, 5.01, 7.67], [3.73, 8.49, 0.82], [7.0, 11.26, 4.65]], "O": [[7.47, 3.93, 2.86], [11.27, 3.52, 7.85], [10.86, 8.27, 9.39], [3.33, 0.94, 3.5], [9.77, 7.92, 0.15], [11.49, 2.2, 1.48], [5.65, 9.05, 9.51], [7.36, 7.65, 10.91], [2.01, 5.4, 5.15], [4.01, 3.92, 6.19], [10.82, 8.3, 6.74], [8.74, 9.21, 8.15], [1.28, 3.76, 3.12], [6.46, 10.49, 0.02], [5.74, 3.44, 9.16], [7.8, 8.86, 1.6], [2.12, 6.89, 0.49], [7.97, 4.9, 9.49], [9.95, 10.61, 5.83], [7.27, 11.08, 9.21], [5.06, 0.31, 5.51], [7.42, 11.43, 2.33], [10.59, 4.65, 2.21], [2.45, 11.61, 5.84], [1.22, 1.36, 7.75], [4.9, 11.62, 9.82], [4.19, 7.72, 3.31], [11.34, 7.05, 3.26], [6.16, 4.5, 11.47], [8.97, 5.95, 3.82], [2.61, 0.97, 10.64], [8.15, 6.22, 1.38], [3.72, 10.0, 4.28], [7.44, 5.15, 6.78], [6.22, 9.03, 4.67], [9.5, 10.28, 10.41], [1.02, 4.39, 0.54], [3.46, 4.66, 11.37], [4.95, 6.66, 10.44], [11.14, 4.83, 4.75], [0.58, 10.45, 7.25], [10.74, 1.45, 6.17], [4.19, 5.12, 3.79], [6.48, 6.37, 3.41], [3.21, 9.88, 10.81], [6.69, 6.94, 8.44], [2.83, 11.02, 8.44], [8.14, 0.97, 6.03], [7.84, 2.6, 10.8], [5.37, 9.69, 2.19], [1.46, 5.6, 9.85], [0.43, 9.54, 4.68], [4.88, 6.18, 1.37], [9.58, 0.13, 8.18], [0.19, 9.56, 11.51], [9.33, 6.6, 8.06], [1.09, 2.93, 5.63], [4.22, 6.61, 6.08]], "Si": [[3.67, 5.26, 5.42], [10.52, 9.05, 10.82], [0.25, 3.7, 1.8], [1.97, 5.49, 11.36], [3.26, 11.27, 10.06], [8.25, 7.63, 0.63], [9.92, 8.1, 8.07], [4.87, 5.44, 11.55], [3.71, 0.01, 4.74], [1.02, 4.21, 4.66], [6.81, 10.19, 1.59], [7.74, 5.47, 2.81], [6.03, 10.52, 10.1], [11.35, 9.74, 6.05], [8.79, 10.61, 8.99], [7.88, 5.8, 8.14], [4.97, 9.15, 3.7], [10.56, 5.72, 3.47], [6.95, 3.74, 10.17], [6.17, 7.55, 9.84], [9.52, 0.42, 6.54], [0.22, 2.39, 6.94], [4.91, 6.3, 2.97], [1.8, 11.52, 7.31]]}}, "density": {"method": "The volume that VASP's r²SCAN+rVV10 gave after the learned potential's quench.", "known_error": "It was 4% from the measured density (root mean square) in 45 oxide glasses and dense films.", "g_per_cm3": 2.4}, "thermal_conductivity": {"method": "Calculated by the harmonic theory of Allen and Feldman, in r²SCAN+rVV10 without spin, by our plane-wave PAW DFT code. That relaxed the cell's atoms again at its volume, to 0.003 eV/Å, and found its force constants by perturbation theory, at 500 eV and Γ. They were interpolated to 4×4×4 wavevectors, with the long-ranged forces of the Born charges. A mode's diffusivity sums its couplings to the others by the heat flux, and we gave that sum's delta function a Gaussian's standard deviation of 1.1 meV, which is four spacings of the lower half of the modes. The modes have Bose–Einstein statistics, and the structure is frozen at every temperature. Anharmonicity, the long free paths of sound waves, any electrons' heat and a film's interfaces are left out.", "known_error": "It usually reads low, and it failed its check on films. For about 55 bulk oxide glasses at room temperature, it gave a median 0.8 of the measured value, and 0.65 to 1.1 for eight in ten. About a quarter of those were measured as diffusivities, which we multiplied by our own heat capacities. For 19 oxide and nitride films the median was 0.8 too, but that range was 0.5 to 1.6, and it predicted the changes between one laboratory's films no better than assuming none. In–Zn and In–Ga–Zn oxides read 0.45 to 0.75, and no oxide of Hf or Zr could be checked. Other temperatures are nearly unchecked, and the cold values can be much lower still, as Si₃N₄'s was at 100 K.", "cautions": ["Some of these results are doubtful; see the notes after them."], "at_300_k_w_per_m_k": 0.642, "along_x_y_and_z_at_300_k_w_per_m_k": [0.749, 0.531, 0.646], "by_temperature_w_per_m_k": {"100 K": 0.387, "150 K": 0.491, "200 K": 0.559, "250 K": 0.606, "300 K": 0.642, "400 K": 0.692, "500 K": 0.724, "600 K": 0.745}, "notes_on_the_results": {"cautions": ["In this cell, some interpolated modes away from Γ are imaginary, and are left out."]}}, "dielectric_response": {"method": "Perturbation theory in r²SCAN+rVV10 by our DFT code, on a shifted 2×2×2 mesh, with the ions' part from the harmonic modes at Γ. One soft mode can dominate that part in a cell.", "known_error": "These weren't themselves checked against measurements. In 356 oxide cells both constants were a median 2% above those of a method in VASP, whose static constant erred by about 25% against measured oxides. That one was 1.6 to 1.8 times too high for five of nine films with much La or Zr, and only 0.4 to 0.6 of the four highest measured constants, those of Nb₂O₅, SrTa₂O₆, LaLuO₃ and a bismuth borate.", "electronic_dielectric_constant": 2.26, "static_dielectric_constant": 6.35, "mean_born_charges_e": {"K": 1.17, "Na": 1.04, "O": -1.61, "Si": 2.97}}, "run_times": ["r²SCAN+rVV10 relaxation, perturbation theory with a field and Allen–Feldman sums in our DFT code (102 atoms): 514 s on 16 vCPUs (Intel Xeon)."]}